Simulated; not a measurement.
{"formula": "KRhIO6", "space_group": "P312", "property": "orbital make-up of the electronic states", "method": {"name": "r²SCAN, with Löwdin's projections of the states", "program": "our DFT code", "known_error": "In our tests on 61 crystals, our DFT code and VASP agreed within 0.05 eV on a centre and 1 point on a share nine times in ten, but another choice of orbitals often changes a share by 10 to 60% of itself, and typically moves a centre by 0.1 eV, or by 0.3 for an early metal's d and 0.7 for a metal's p."}, "notes": ["Our DFT code projects the states on free atoms' orbitals, made orthogonal by Löwdin's method, and our own script averages over energy, so counts and shares are approximate.", "A shell's centre is the mean energy of the middle 80% of its filled states, over all its element's atoms, and its marks are the means around their 10% and 90% points. Its count includes its share of the bonds, so a formally empty shell has one too.", "What a shell has below the lowest energy that is counted, as in the 2s bands of N, O and F, is left out, so its count can be short.", "Energies are from the valence-band top, and states are counted down to −12 eV, or −17 for K 3p. A shell may have gaps between its marks, so its centre is a mean and needn't be a level. Weight in a distant band can pull a mark far out, and the centre too.", "The shares of the highest filled and the lowest empty state are means over any states that are degenerate with them. Those within 0.3 eV can differ, since a flatter band nearby can outweigh that state.", "The rest of the states lies in shells that aren't named, such as most elements' outer s, or in no orbital, as between the atoms. Most metals' empty p shells aren't projected on, so their neighbours' counts and shares take in part of that weight.", "These states are calculated without spin–orbit coupling, which would split I 5p.", "The remaining notes are on the crystal's structure and ground state.", "The magnetic orders were compared without spin–orbit coupling, which is strong on Rh, and can change which is lowest.", "r²SCAN can choose the wrong magnetic order, or give one to a crystal that really has none."], "caution": "The crystal's structure or ground state is in some doubt; see the notes after the results.", "values": {"filled_shells": {"K 3p": {"electrons_per_atom": 6.0, "centre_eV": -11.53, "lower_mark_eV": -11.8, "upper_mark_eV": -11.3}, "Rh 4d": {"electrons_per_atom": 6.9, "centre_eV": -3.21, "lower_mark_eV": -6.6, "upper_mark_eV": -0.4}, "I 5p": {"electrons_per_atom": 1.5, "centre_eV": -7.01, "lower_mark_eV": -7.7, "upper_mark_eV": -3.8}, "O 2p": {"electrons_per_atom": 4.8, "centre_eV": -3.47, "lower_mark_eV": -6.8, "upper_mark_eV": -1.4}}, "shares_within_0.3_eV_of_the_valence_band_top_percent": {"Rh 4d": 50, "O 2p": 47, "I 5p": 1, "the rest": 2}, "shares_within_0.3_eV_of_the_conduction_band_bottom_percent": {"Rh 4d": 55, "O 2p": 42, "I 5p": 1, "the rest": 3}, "shares_of_the_highest_filled_state_percent": {"Rh 4d": 49, "O 2p": 48, "I 5p": 1, "the rest": 2}, "shares_of_the_lowest_empty_state_percent": {"Rh 4d": 57, "O 2p": 39, "I 5p": 3, "the rest": 2}, "other_spins_edge_below_the_valence_band_top_eV": 0.22, "other_spins_edge_above_the_conduction_band_bottom_eV": 1.8, "top_and_bottom_have_opposite_spins": false}, "structure": {"cell": {"a": 5.168, "c": 6.005}, "sites": [["K", "1a", 0, 0, 0], ["Rh", "1d", "1/3", "2/3", 0.5], ["I", "1f", "2/3", "1/3", 0.5], ["O", "6l", 0.3818, 0.0116, 0.6793]], "relaxed_in": "r²SCAN", "starting_structure": "a calculated one, made by putting other elements into a structure from the Materials Project or the Crystallography Open Database and relaxing it with the learned potential PET-OMat"}, "ground_state": {"method": "r²SCAN", "program": "our DFT code", "energy_above_hull_meV_per_atom": 41, "magnetic_order": "ferromagnetic", "kind_of_order_is_decided_in_this_method": false}, "repeats": [{"of": "the analysis of the shells", "report": ["Our own script projected VASP's r²SCAN states of our DFT code's structure on free atoms' orbitals, made orthogonal by Löwdin's method, so counts and shares are approximate.", "Filled states per atom, of the shells that this analysis covers, with their centre, and in brackets their mean energies around the 10% and the 90% mark: K 3p, 6.0 electrons at −11.57 eV (−11.81 to −11.34); Rh 4d, 6.9 electrons at −3.20 eV (−6.55 to −0.36); I 5p, 1.5 electrons at −7.02 eV (−7.71 to −3.84); O 2p, 4.9 electrons at −3.47 eV (−6.76 to −1.35).", "Energies are from the valence-band top, and states are counted down to −12 eV, or −17 for K 3p. A shell may have gaps between its marks, and a little weight in a distant band can pull either one far out.", "The highest energy at which K 3p holds most of the states is −11.20 eV, and the next band begins 3.35 eV above that."]}, {"of": "the analysis of the band edges", "report": ["Our own script projected VASP's r²SCAN states of our DFT code's structure on free atoms' orbitals, made orthogonal by Löwdin's method, so counts and shares are approximate.", "States within 0.3 eV of the valence-band top: 50% Rh 4d, 47% O 2p and 1% I 5p. The highest filled state itself is 49% Rh 4d, 48% O 2p and 1% I 5p.", "States within 0.3 eV of the conduction-band bottom: 55% Rh 4d, 42% O 2p, 1% I 5p and 3% in other orbitals. The lowest empty state itself is 57% Rh 4d, 38% O 2p and 3% I 5p.", "The analysis covers only Rh 4d, I 5p and O 2p, so any other shell, such as the s of K and Rh, counts among the other orbitals, however large its part.", "The other spin's edge lies 0.22 eV below the top and 1.79 eV above the bottom. The top and the bottom have the same spin."]}], "notes_on_the_results": {"notes": ["The highest energy at which K 3p holds most of the states is −11.18 eV, and the next band begins 3.30 eV above that.", "The remaining notes are on the crystal's structure and ground state.", "The magnetic order is undecided, since the lowest states are too close to rank with confidence.", "A distortion to a lower symmetry strains the crystal by up to 1.7% and shifts atoms by up to 0.06 Å, which is averaged out in the structure that is given.", "Without a U, the gap in r²SCAN of a compound with moments on an open d shell can be several times too narrow."]}, "run_times": {"this_property": ["Our DFT code, r²SCAN single point with density of states (9 atoms, 245 k-points, 1,296-point k-mesh for the density of states, spin-polarised): 43 s on 16 vCPUs (AMD EPYC)."]}}